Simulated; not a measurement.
{"formula": "C14H26Cu2N4O10", "space_group": "P-1", "property": "Bader charges", "method": {"name": "r²SCAN+rVV10, with Bader's analysis of the density", "program": "our DFT code", "known_error": "In our tests on over 100 crystals, our DFT code's and VASP's mean charges of an element differed by 0.01 e in the median, and by about 0.3 e at most, in perchlorates, where our DFT code's match a calculation with all the electrons."}, "notes": ["Sites are numbered by element in the order of the structure's list, and are given only where an element's atoms differ by 0.05 e or more.", "A Bader charge is not an oxidation state: in a salt it's usually smaller, and in an alloy it also counts how the atoms share the space.", "Our own script averages the atoms' charges, and gives any maximum of the density on a bond between two like atoms of a non-metal or metalloid to those atoms.", "The remaining notes are on the crystal's structure and ground state.", "r²SCAN binds monovalent Cu in oxides too weakly against divalent Cu and the metal, by about 0.1 eV for each Cu atom in our test against measurement. So it makes Cu₂O unstable against CuO and Cu, though the real one is stable.", "Without a U, the gap in r²SCAN+rVV10 of a compound with moments on an open d shell can be several times too narrow.", "r²SCAN+rVV10 can choose the wrong magnetic order, or give one to a crystal that really has none."], "caution": "The crystal's structure or ground state is in some doubt; see the notes after the results.", "structure": {"cell": {"a": 7.357, "b": 8.605, "c": 8.788, "alpha": 100.45, "beta": 93.25, "gamma": 114.87}, "sites": [["N", "2i", 0.1063, 0.8751, 0.1259], ["N", "2i", 0.3428, 0.5329, 0.1707], ["H", "2i", 0.0169, 0.2286, 0.8539], ["H", "2i", 0.104, 0.2881, 0.5859], ["H", "2i", 0.1744, 0.8242, 0.0464], ["H", "2i", 0.1706, 0.0173, 0.3598], ["H", "2i", 0.2249, 0.4121, 0.166], ["H", "2i", 0.282, 0.6093, 0.1353], ["H", "2i", 0.3099, 0.8941, 0.32], ["H", "2i", 0.3004, 0.1202, 0.853], ["H", "2i", 0.3452, 0.6354, 0.4108], ["H", "2i", 0.3743, 0.0883, 0.25], ["H", "2i", 0.4581, 0.1877, 0.0091], ["H", "2i", 0.4216, 0.2652, 0.661], ["H", "2i", 0.4956, 0.5206, 0.373], ["Cu", "1a", 0, 0, 0], ["Cu", "1e", 0.5, 0.5, 0], ["C", "2i", 0.0464, 0.6614, 0.6021], ["C", "2i", 0.056, 0.3799, 0.5482], ["C", "2i", 0.0787, 0.8311, 0.7091], ["C", "2i", 0.1043, 0.5403, 0.6509], ["C", "2i", 0.2321, 0.586, 0.8064], ["C", "2i", 0.2484, 0.974, 0.2723], ["C", "2i", 0.4461, 0.6112, 0.3333], ["O", "2i", 0.0346, 0.1885, 0.1842], ["O", "2i", 0.1981, 0.9727, 0.6819], ["O", "2i", 0.26, 0.4617, 0.8461], ["O", "2i", 0.3072, 0.7419, 0.884], ["O", "2i", 0.3351, 0.1897, 0.9622]], "relaxed_in": "r²SCAN+rVV10", "starting_structure": "a measured one from the Crystallography Open Database"}, "values": {"mean_charges_e": {"N": -1.13, "H": 0.26, "Cu": 1.19, "C": 0.58, "O": -1.26}, "charges_of_unlike_sites_e": {"H1": 0.44, "H2": 0.09, "H3": 0.44, "H4": 0.05, "H5": 0.47, "H6": 0.39, "H7": 0.02, "H8": 0.63, "H9": 0.02, "H10": 0.05, "H11": 0.63, "H12": 0.07, "H13": 0.03, "C1": -0.03, "C2": -0.03, "C3": 1.77, "C4": -0.03, "C5": 1.71, "C6": 0.32, "C7": 0.31}, "mean_basin_volumes_Å3": {"N": 12.5, "H": 5.0, "Cu": 9.6, "C": 8.4, "O": 15.9}}, "ground_state": {"method": "r²SCAN+rVV10", "program": "our DFT code", "energy_above_hull_meV_per_atom": 142, "magnetic_order": "ferromagnetic", "kind_of_order_is_decided_in_this_method": false}, "notes_on_the_results": {"notes": ["The basins leave out 3% of the cell, where the density is under 0.001 electrons per bohr³.", "The remaining notes are on the crystal's structure and ground state.", "The magnetic order is undecided, since the lowest states are too close to rank with confidence."]}, "run_times": {"this_property": ["Our DFT code, r²SCAN+rVV10 single point with Bader charges (56 atoms, 96 k-points, spin-polarised): 2.2 min on 16 vCPUs (AMD EPYC)."]}}